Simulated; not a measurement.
{"material": "amorphous Sb₃₄As₂₂Se₄₄", "nominal_atomic_percent": {"As": 22.0, "Sb": 34.0, "Se": 44.0}, "how_its_cells_were_made": "A learned potential (a NEP) cooled 6 melts of about 100 atoms (starting temperature 1200 K) at 0.7 K/ps, under 0.3 GPa, and another, PET-MAD, annealed them. VASP, in r²SCAN+rVV10 without spin, then relaxed each glass's atoms and volume at 0 K. The melts were cooled under a load, which was chosen to bring six trial glasses near their measured densities. So fast a quench leaves more disorder than a real glass has, and the composition may really crystallise or unmix.", "cell": "Number 6 of 6. One cell's values scatter about the glass's.", "atoms_in_the_cell": {"As": 22, "Sb": 34, "Se": 44}, "structure": {"method": "A learned potential's quench, last relaxed in r²SCAN+rVV10 by our DFT code.", "cubic_cell_side_angstrom": 14.362, "positions_angstrom": {"As": [[5.55, 8.05, 1.25], [2.11, 10.63, 4.53], [7.16, 0.84, 7.31], [5.8, 4.42, 6.94], [12.74, 8.64, 12.55], [2.47, 12.86, 5.66], [8.27, 6.29, 9.36], [9.27, 1.64, 6.23], [6.94, 2.93, 8.59], [10.7, 9.31, 1.39], [13.61, 9.51, 0.36], [0.99, 10.95, 13.75], [5.44, 7.7, 8.52], [10.35, 13.92, 7.01], [7.13, 6.55, 7.16], [3.8, 12.13, 7.63], [7.41, 11.17, 0.48], [4.16, 10.43, 13.57], [6.35, 9.28, 13.61], [6.34, 6.96, 10.75], [4.14, 0.16, 8.28], [9.32, 11.4, 13.32]], "Sb": [[14.15, 13.05, 12.63], [6.83, 1.97, 12.83], [1.47, 0.67, 8.23], [13.8, 4.22, 9.67], [11.56, 7.07, 2.74], [12.11, 10.63, 7.43], [3.56, 9.09, 7.03], [4.8, 1.41, 6.02], [1.79, 12.34, 1.62], [10.2, 8.11, 13.38], [0.62, 10.52, 9.99], [10.48, 3.84, 12.74], [1.05, 4.03, 6.01], [3.79, 5.52, 8.42], [10.3, 13.79, 14.13], [6.47, 4.54, 2.29], [6.66, 1.02, 2.69], [2.61, 8.23, 13.13], [8.06, 11.8, 7.43], [12.46, 2.32, 4.0], [12.73, 6.73, 6.49], [9.07, 6.91, 4.29], [4.32, 11.09, 10.94], [13.56, 1.82, 0.56], [12.03, 0.02, 9.05], [8.13, 12.4, 11.1], [3.99, 1.55, 1.55], [1.61, 3.05, 12.44], [10.02, 3.17, 8.37], [5.1, 2.31, 10.41], [10.49, 11.98, 3.72], [9.47, 8.78, 9.57], [13.47, 6.11, 13.19], [2.68, 6.91, 4.2]], "Se": [[10.02, 1.23, 10.21], [1.68, 7.29, 6.59], [0.86, 7.74, 0.76], [9.64, 13.98, 2.25], [13.56, 2.4, 11.51], [5.66, 11.29, 6.37], [11.49, 5.55, 11.07], [12.56, 12.76, 0.39], [3.55, 10.64, 2.61], [0.95, 3.77, 0.49], [11.48, 3.06, 1.77], [12.02, 13.43, 5.37], [12.54, 8.6, 4.72], [7.2, 10.13, 10.18], [7.98, 2.71, 1.19], [4.93, 7.91, 4.96], [8.02, 4.18, 12.02], [10.55, 5.77, 0.18], [4.23, 13.81, 4.35], [2.5, 8.8, 9.74], [5.53, 13.92, 0.93], [1.14, 5.7, 11.54], [4.27, 6.54, 14.22], [4.78, 4.97, 10.84], [10.28, 5.9, 6.46], [4.73, 3.09, 13.91], [11.36, 11.74, 9.71], [12.54, 2.68, 7.73], [12.46, 8.33, 8.66], [8.21, 4.47, 4.25], [8.19, 12.4, 4.87], [5.75, 13.21, 11.78], [13.71, 4.65, 4.13], [0.32, 11.36, 7.57], [9.17, 9.44, 7.05], [14.36, 0.95, 2.85], [0.11, 11.26, 3.32], [8.46, 9.85, 2.22], [1.16, 1.46, 5.73], [1.93, 3.04, 9.13], [1.48, 0.35, 13.69], [3.16, 4.37, 4.51], [2.16, 12.6, 10.73], [7.56, 6.66, 1.28]]}}, "density": {"method": "The volume that VASP's r²SCAN+rVV10 gave after the learned potential's quench.", "known_error": "It was about 4% under the measured density in 32 chalcogenide glasses and films.", "g_per_cm3": 5.19}, "thermal_conductivity": {"method": "Calculated by the harmonic theory of Allen and Feldman, in r²SCAN+rVV10 without spin, by our plane-wave PAW DFT code. That relaxed the cell's atoms again at its volume, to 0.003 eV/Å, and found its force constants by perturbation theory, at 300 eV and Γ. They were interpolated to 4×4×4 wavevectors, with the long-ranged forces of the Born charges. A mode's diffusivity sums its couplings to the others by the heat flux, and we gave that sum's delta function a Gaussian's standard deviation of 0.35 meV, which is four spacings of the lower half of the modes. The modes have Bose–Einstein statistics, and the structure is frozen at every temperature. Anharmonicity, the long free paths of sound waves, any electrons' heat and a film's interfaces are left out.", "known_error": "It usually reads low, and it failed its check on changes. For about 35 chalcogenide glasses and films at room temperature, it gave a median of about 0.75 of the measured value, and 0.6 to 1.15 for eight in ten. Most bulk selenides read about 0.7, as did Ge₂Sb₂Te₅, the best-measured film, while one laboratory's films and two Te-rich glasses mostly read high. It followed the changes among bulk Ge–Ga–Se glasses, but among like tellurides it did worse than assuming none. Other temperatures are unchecked, and many such glasses soften or crystallise below 600 K.", "at_300_k_w_per_m_k": 0.159, "along_x_y_and_z_at_300_k_w_per_m_k": [0.167, 0.17, 0.139], "by_temperature_w_per_m_k": {"100 K": 0.143, "150 K": 0.152, "200 K": 0.156, "250 K": 0.158, "300 K": 0.159, "400 K": 0.16, "500 K": 0.16, "600 K": 0.161}}, "dielectric_response": {"method": "Perturbation theory in r²SCAN+rVV10 by our DFT code, on one shifted k-point, with the ions' part from the harmonic modes at Γ. One soft mode can dominate that part in a cell.", "known_error": "These weren't checked against measurements, and defect levels in a quenched cell's gap can inflate them. In 99 chalcogenide cells the electronic constant was a median 6% above that of a method in VASP, and the static one 9%. In this cell, the program warned that the k-points may be too few for this response.", "electronic_dielectric_constant": 12.5, "static_dielectric_constant": 25.4, "mean_born_charges_e": {"As": 0.08, "Sb": 2.69, "Se": -2.12}}, "run_times": ["r²SCAN+rVV10 relaxation, perturbation theory with a field and Allen–Feldman sums in our DFT code (100 atoms): 1,181 s on 16 vCPUs (AMD EPYC)."]}